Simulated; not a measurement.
{"formula": "Cu13Si2", "space_group": "P-1", "property": "orbital make-up of the electronic states", "method": {"name": "r²SCAN, with Löwdin's projections of the states", "program": "our DFT code", "known_error": "In our tests on 61 crystals, our DFT code and VASP agreed within 0.05 eV on a centre and 1 point on a share nine times in ten, but another choice of orbitals often changes a share by 10 to 60% of itself, and typically moves a centre by 0.1 eV, or by 0.3 for an early metal's d and 0.7 for a metal's p."}, "notes": ["Our DFT code projects the states on free atoms' orbitals, made orthogonal by Löwdin's method, and our own script averages over energy, so counts and shares are approximate.", "A shell's centre is the mean energy of the middle 80% of its filled states, over all its element's atoms, and its marks are the means around their 10% and 90% points. Its count includes its share of the bonds, so a formally empty shell has one too.", "Energies are from the Fermi level, and states are counted down to −12 eV, or −17 for Si 3p. A shell may have gaps between its marks, so its centre is a mean and needn't be a level. Weight in a distant band can pull a mark far out, and the centre too.", "Densities of states are of both spins, and are converged to about 5%, except beside narrow peaks and in dips. Those at the Fermi level are averaged over about 0.1 eV, so beside a steep edge they take in its tail."], "caution": "Some of these results are doubtful; see the notes after them.", "values": {"filled_shells": {"Cu 3d": {"electrons_per_atom": 9.8, "centre_eV": -3.36, "lower_mark_eV": -4.9, "upper_mark_eV": -2.0}, "Si 3p": {"electrons_per_atom": 3.4, "centre_eV": -4.73, "lower_mark_eV": -7.9, "upper_mark_eV": -0.8}}, "states_at_the_fermi_level_per_eV_per_atom": 0.27, "mean_states_per_eV_per_atom_in_ranges_from_the_fermi_level": {"−1.5 to 0 eV": 0.36, "−0.3 to 0 eV": 0.28, "0 to 0.3 eV": 0.25, "0 to 1.5 eV": 0.25}, "shares_at_the_fermi_level_percent": {"Cu 3d": 29, "Si 3p": 18, "the rest": 53}, "states_at_the_fermi_level_per_eV_per_atom_of_its_element": {"Cu 3d": 0.089, "Si 3p": 0.36}}, "structure": {"cell": {"a": 4.388, "b": 6.223, "c": 6.746, "alpha": 71.04, "beta": 83.99, "gamma": 89.42}, "sites": [["Cu", "1a", 0, 0, 0], ["Cu", "2i", 0.1363, 0.2574, 0.2096], ["Cu", "2i", 0.2011, 0.3995, 0.807], ["Cu", "2i", 0.2632, 0.528, 0.3997], ["Cu", "2i", 0.334, 0.6632, 0.9968], ["Cu", "2i", 0.386, 0.8036, 0.5933], ["Cu", "2i", 0.4668, 0.9306, 0.1982], ["Si", "2i", 0.0751, 0.1415, 0.6084]], "relaxed_in": "r²SCAN", "starting_structure": "a calculated one from the Alexandria database"}, "ground_state": {"method": "r²SCAN", "program": "our DFT code", "energy_above_hull_meV_per_atom": 28, "magnetic_order": "none"}, "notes_on_the_results": {"notes": ["Within 1.5 eV of the Fermi level the density of states, per eV and atom and averaged over about 0.1 eV, is highest (0.52) at the lower end of that range. Within 1.5 eV of the Fermi level it is lowest (0.22) at the upper end of that range.", "The rest of the states lies in shells that aren't named, such as most elements' outer s, or in no orbital, as between the atoms. At the Fermi level it is so large that the named shells are a poor description. Most metals' empty p shells aren't projected on, so their neighbours' counts and shares take in part of that weight."]}, "run_times": {"this_property": ["Our DFT code, r²SCAN single point with density of states (15 atoms, 288 k-points, 1,815-point k-mesh for the density of states): 2.1 min on 16 vCPUs (AMD EPYC)."]}}